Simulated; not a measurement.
{"material": "RuO₂ on AlGaAs₂(110)", "family": "semiconductors under one contact", "design": {"semiconductor": "AlGaAs2", "face": "(110)", "contact": "RuO2"}, "name": "RuO₂ on AlGaAs₂(110)", "semiconductor": "AlGaAs2", "semiconductor_face": "(110)", "contact": "RuO2", "contact_structure": "rutile type", "contact_space_group": "P4_2/mnm", "spin": "none, so any magnetic order is left out", "terminating_element": null, "segregated_element": null, "method": "Periodic cells of alternating semiconductor and contact, each with two interfaces and its own orientation of the contact, which takes the strain. The learned potential PET-MAD chose each cell's endings and arrangement. Our DFT code then relaxed all but the semiconductor's middle in r²SCAN (PAW, 480 eV). A barrier joins r²SCAN's Fermi level to the bulk's HSE06 band edges through the electrostatic potential in that middle, with spin–orbit coupling in the valence edge. It and the interface energy are means of the cell's two interfaces. The interface energy is against the bulk semiconductor and the strained contact, whose strain energy is the learned potential's, at the chemical potentials given, which are in the middle of any range that is left free, and against the pure element for any added atoms. That with no reservoir has each cell at the potentials that favour it least, of those that the two crystals allow with the difference between the two mixed elements held as given. A relaxation has settled once its forces are under 0.12 eV/Å and the next step promises under 0.03 eV, or once they are under 0.35 eV/Å and two steps have gained under 0.03 eV.", "check_against_measurements": {"summary": "The calculated electron barriers were compared with 84 published values, for cleanly laid metals and a few silicides on 16 semiconductors, and their difference between two semiconductors under one contact was 0.42 eV off (root mean square), or 0.38 eV without two partly finished cases. Diamond, SiC, GaN and ZnO were then set aside, as their barriers had been 0.6 to 1.2 eV off in separate checks of changing the contact, and on the other eleven it was 0.30 eV off, against 0.58 eV for predicting none, with barriers that were 0.16 eV too low on average, and nearly 0.4 eV on ZnS, ZnTe and CdTe. The difference between two contacts on one III–V crystal was worse than predicting none, and so was that between two nitrides or other such compounds on Si or Ge. On Ge, counting a later comparison, six of the seven contacts that were calculated under 0.35 eV measure 0.49 to 0.60. The ordered alloys, InAs, GaSb, AlSb, AlP, BP, BAs, BeTe, CdSe, the polar faces of CdS, compound contacts on any of these but Si and Ge, hole barriers, interface energies and the effect of changing the face are unchecked.", "properties": {"electron barrier": {"bar": "missed, with an error in a change of 0.42 eV, against a bar of 0.40 and 1.50 for predicting no change, once two partly finished cases are counted", "least_change_taken_as_resolved": "0.45 eV"}}, "failed": {"a barrier's change between two contacts on one III–V crystal": "an error in a change of 0.22 eV, against a bar of 0.40 and 0.17 for predicting no change", "a barrier's change between two nitrides or other such compounds on Si or Ge": "an error in a change of 0.36 eV, against a bar of 0.40 and 0.26 for predicting no change"}}, "notes": ["arsenic's chemical potential is against its layers as r²SCAN relaxed them, which lie much further apart than in grey arsenic", "every interface is clean and at 0 K; the search lets the outer 3 to 4 Å of each crystal mix, which for a reactive metal can take up most or all of the contact, as that may be only 11 Å thick", "the search is short and can miss the lowest arrangement, and the barriers have no image lowering or band bending", "the k-mesh is shifted to leave out the zone's centre, so states at a band's very edge aren't sampled; a negative barrier means that the Fermi level lies in the band, and its size is rough", "VASP supplied the band edges' small steps from the k-mesh to the true extrema, and the spin–orbit shift", "the two mixed elements' chemical potentials differ as the energies of formation of AlAs and GaAs do, or as nearly as the contact allows", "AlGaAs₂ is an ordered crystal, which stands for the alloy with equal parts", "a parent compound's calculated gap is 0.2 to 0.4 eV too narrow, so this crystal's is probably narrower than the real alloy's"], "caution": "Some of these results are doubtful; see the notes after them.", "electron_barrier_eV": 1.27, "hole_barrier_eV": 0.47, "hse06_band_gap_eV": 1.74, "interface_energy_J_per_m2": -4.38, "interface_energy_with_no_reservoir_J_per_m2": -2.5, "values_are": "means over the cells", "cells_without_a_result": 0, "barrier_standard_error_eV": 0.28, "barrier_standard_error_is": "from the difference between a cell's two interfaces", "chemical_potentials_against_the_elements_eV": {"Al": -0.79, "Ga": -0.45, "As": -0.45, "Ru": -1.77, "O": -0.89}, "cells": [{"contact_face": "(100)", "contact_strains_percent": [5.4, 3.4], "area_angstrom2": 45.5, "formula": "Al16As26Ga14O48Ru19", "electron_barrier_eV": 1.27, "hole_barrier_eV": 0.47, "interface_energy_J_per_m2": -4.38, "rough_electron_barriers_at_the_semiconductors_upper_and_lower_faces_from_the_field_in_its_middle_eV": [0.99, 1.54], "k_mesh": [6, 4, 1], "largest_force_eV_per_angstrom": 0.076, "relaxation_settled": true, "thickest_mixed_layer_angstrom": 1.8, "contact_atoms": 67, "contact_atoms_over_3.6_angstrom_from_the_semiconductors": 32, "structure_from_the_learned_potential": {"lattice_angstrom": [[0.0, 5.667, 0.0], [-8.029, 0.0, 0.0], [2.273, 2.581, 43.344]], "species": ["Ru", "O", "O", "O", "O", "O", "O", "Ru", "Al", "O", "Al", "Al", "Ga", "O", "O", "O", "O", "O", "Ga", "As", "As", "As", "Ga", "As", "Ga", "Al", "Al", "As", "As", "Ga", "As", "Ga", "As", "Al", "Al", "As", "As", "Ga", "As", "Ga", "As", "Al", "Al", "As", "As", "Ga", "As", "Ga", "As", "Al", "Al", "As", "As", "Ga", "As", "Ga", "As", "As", "As", "Al", "Al", "Ga", "As", "As", "As", "Ga", "Al", "As", "O", "O", "O", "O", "O", "O", "Al", "Al", "Ru", "Ru", "O", "O", "O", "O", "O", "O", "Ru", "Ru", "Ru", "O", "O", "O", "O", "O", "O", "Ru", "Ru", "Ru", "O", "O", "O", "O", "O", "O", "Ru", "Ru", "Ru", "O", "O", "O", "O", "O", "O", "Ru", "Ru", "Ru", "O", "O", "O", "O", "O", "O", "Ru", "Ru", "Ru"], "cartesian_positions_angstrom": [[-6.765, 5.028, -18.019], [-2.215, 4.643, -17.132], [-4.812, 2.626, -17.139], [-5.27, 5.322, -16.775], [-7.537, 0.872, -16.949], [-7.578, 3.734, -16.736], [-2.11, 1.78, -16.469], [-1.329, 3.625, -15.826], [-4.097, 1.91, -15.632], [-3.224, 3.351, -14.93], [-1.526, 1.018, -14.909], [-6.656, 0.012, -15.426], [-6.759, 2.782, -13.884], [-5.774, 1.506, -14.816], [-0.429, 5.328, -14.884], [-3.247, 0.603, -14.548], [-0.503, 2.398, -14.368], [-5.935, 4.421, -14.362], [-4.072, 4.684, -13.97], [-4.024, 3.885, -11.686], [-6.412, 3.339, -11.501], [-1.974, 1.59, -10.362], [-3.891, 5.742, -10.126], [-6.034, 1.42, -10.004], [-8.153, 5.898, -9.669], [-2.056, 2.751, -8.148], [-5.97, 2.873, -8.008], [-3.997, 4.304, -8.054], [-0.019, 4.174, -7.977], [-4.015, 0.0, -6.022], [-6.022, 1.422, -6.022], [0.0, 0.0, -6.022], [-2.007, 1.422, -6.022], [-6.022, 2.833, -4.015], [-2.007, 2.833, -4.015], [-4.015, 4.245, -4.015], [0.0, 4.245, -4.015], [-4.015, 0.0, -2.007], [-6.022, 1.422, -2.007], [0.0, 0.0, -2.007], [-2.007, 1.422, -2.007], [-6.022, 2.833, 0.0], [-2.007, 2.833, 0.0], [-4.015, 4.245, 0.0], [0.0, 4.245, 0.0], [-4.015, 0.0, 2.007], [-6.022, 1.422, 2.007], [0.0, 0.0, 2.007], [-2.007, 1.422, 2.007], [-6.022, 2.833, 4.015], [-2.007, 2.833, 4.015], [-4.015, 4.245, 4.015], [0.0, 4.245, 4.015], [-4.015, 0.0, 6.022], [-6.022, 1.422, 6.022], [0.0, 0.0, 6.022], [-2.007, 1.422, 6.022], [-4.037, 4.291, 8.014], [-0.023, 4.089, 8.016], [-5.996, 2.801, 8.014], [-2.075, 2.81, 8.046], [-4.056, 0.287, 9.836], [-2.114, 1.734, 10.195], [-5.825, 1.952, 10.245], [-7.662, 4.136, 10.452], [-7.887, 0.804, 10.669], [-1.007, 2.914, 12.342], [-4.198, 5.06, 12.415], [-0.157, 1.289, 12.512], [-2.425, 4.9, 12.996], [-5.032, 3.669, 13.186], [-4.862, 0.624, 13.363], [-8.044, 3.953, 13.479], [-2.245, 2.139, 13.573], [-1.326, 0.569, 13.617], [-6.462, 3.82, 14.283], [-4.227, 2.144, 14.561], [-1.768, 3.846, 14.732], [-6.158, 2.252, 15.128], [-1.131, 5.678, 15.269], [-3.548, 3.714, 15.514], [-6.247, 4.712, 15.787], [-3.595, 0.936, 15.898], [-0.883, 2.774, 15.997], [-4.427, 4.974, 16.743], [-1.768, 1.162, 16.797], [-7.068, 3.05, 16.792], [-5.263, 3.324, 17.591], [-2.6, 5.193, 17.602], [-7.925, 1.375, 17.571], [-5.282, 0.487, 18.017], [-2.59, 2.351, 18.064], [-7.928, 4.23, 18.05], [-7.094, 5.877, 18.868], [-4.423, 2.114, 18.877], [-1.742, 3.994, 18.876], [-3.569, 3.747, 19.712], [-0.889, 5.625, 19.722], [-6.255, 1.859, 19.714], [-6.253, 4.685, 20.145], [-3.564, 0.91, 20.154], [-0.893, 2.789, 20.148], [-4.403, 4.95, 20.974], [-1.73, 1.151, 21.002], [-7.126, 3.049, 20.988], [-5.286, 3.33, 21.806], [-2.587, 5.186, 21.875], [-7.941, 1.407, 21.862], [-5.295, 0.472, 22.216], [-2.567, 2.394, 22.246], [-7.959, 4.25, 22.291], [-7.098, 5.862, 23.146], [-4.434, 2.112, 22.934], [-1.707, 3.993, 23.169], [-3.634, 3.572, 24.192], [-0.827, 5.637, 24.036], [-6.192, 1.848, 24.07], [-6.245, 4.726, 24.479], [-3.422, 0.753, 24.209], [-0.879, 2.846, 24.493], [-4.418, 5.041, 25.339], [-1.659, 1.152, 25.3], [-7.151, 3.158, 25.343]]}, "structure_relaxed_in_r2scan": {"lattice_angstrom": [[0.0, 5.667, 0.0], [-8.029, 0.0, 0.0], [2.28, 2.56, 43.332]], "species": ["Ru", "O", "O", "O", "O", "O", "O", "Ru", "Al", "O", "Al", "Al", "Ga", "O", "O", "O", "O", "O", "Ga", "As", "As", "As", "Ga", "As", "Ga", "Al", "Al", "As", "As", "Ga", "As", "Ga", "As", "Al", "Al", "As", "As", "Ga", "As", "Ga", "As", "Al", "Al", "As", "As", "Ga", "As", "Ga", "As", "Al", "Al", "As", "As", "Ga", "As", "Ga", "As", "As", "As", "Al", "Al", "Ga", "As", "As", "As", "Ga", "Al", "As", "O", "O", "O", "O", "O", "O", "Al", "Al", "Ru", "Ru", "O", "O", "O", "O", "O", "O", "Ru", "Ru", "Ru", "O", "O", "O", "O", "O", "O", "Ru", "Ru", "Ru", "O", "O", "O", "O", "O", "O", "Ru", "Ru", "Ru", "O", "O", "O", "O", "O", "O", "Ru", "Ru", "Ru", "O", "O", "O", "O", "O", "O", "Ru", "Ru", "Ru"], "cartesian_positions_angstrom": [[-6.791, 5.039, -18.021], [-2.214, 4.637, -17.139], [-4.806, 2.641, -17.145], [-5.262, 5.326, -16.803], [-7.521, 0.908, -16.981], [-7.583, 3.731, -16.728], [-2.098, 1.774, -16.485], [-1.344, 3.615, -15.842], [-4.116, 1.923, -15.631], [-3.226, 3.357, -14.933], [-1.532, 1.011, -14.912], [-6.663, 0.028, -15.429], [-6.769, 2.804, -13.875], [-5.789, 1.518, -14.825], [-0.42, 5.337, -14.903], [-3.255, 0.602, -14.581], [-0.514, 2.407, -14.388], [-5.928, 4.423, -14.403], [-4.082, 4.69, -13.97], [-4.03, 3.896, -11.693], [-6.41, 3.351, -11.492], [-1.977, 1.566, -10.32], [-3.883, 5.718, -10.097], [-6.023, 1.414, -10.023], [-8.118, 5.896, -9.677], [-2.044, 2.749, -8.13], [-5.976, 2.858, -8.016], [-3.99, 4.294, -8.041], [-0.017, 4.179, -7.983], [-4.015, 0.0, -6.022], [-6.022, 1.422, -6.022], [0.0, 0.0, -6.022], [-2.007, 1.422, -6.022], [-6.022, 2.833, -4.015], [-2.007, 2.833, -4.015], [-4.015, 4.245, -4.015], [0.0, 4.245, -4.015], [-4.015, 0.0, -2.007], [-6.022, 1.422, -2.007], [0.0, 0.0, -2.007], [-2.007, 1.422, -2.007], [-6.022, 2.833, 0.0], [-2.007, 2.833, 0.0], [-4.015, 4.245, 0.0], [0.0, 4.245, 0.0], [-4.015, 0.0, 2.007], [-6.022, 1.422, 2.007], [0.0, 0.0, 2.007], [-2.007, 1.422, 2.007], [-6.022, 2.833, 4.015], [-2.007, 2.833, 4.015], [-4.015, 4.245, 4.015], [0.0, 4.245, 4.015], [-4.015, 0.0, 6.022], [-6.022, 1.422, 6.022], [0.0, 0.0, 6.022], [-2.007, 1.422, 6.022], [-4.041, 4.292, 8.023], [-0.029, 4.098, 8.031], [-6.004, 2.804, 7.995], [-2.082, 2.804, 8.046], [-4.037, 0.258, 9.874], [-2.126, 1.723, 10.208], [-5.832, 1.912, 10.212], [-7.656, 4.114, 10.468], [-7.895, 0.802, 10.668], [-0.997, 2.878, 12.36], [-4.184, 5.083, 12.431], [-0.158, 1.268, 12.521], [-2.44, 4.902, 13.022], [-5.022, 3.707, 13.208], [-4.842, 0.674, 13.342], [-8.063, 3.944, 13.486], [-2.24, 2.123, 13.597], [-1.321, 0.564, 13.637], [-6.475, 3.843, 14.284], [-4.218, 2.168, 14.594], [-1.774, 3.849, 14.762], [-6.162, 2.274, 15.137], [-1.14, 5.681, 15.297], [-3.556, 3.732, 15.54], [-6.26, 4.716, 15.801], [-3.602, 0.935, 15.911], [-0.875, 2.76, 15.984], [-4.454, 4.975, 16.759], [-1.774, 1.156, 16.801], [-7.08, 3.03, 16.796], [-5.277, 3.322, 17.616], [-2.623, 5.202, 17.626], [-7.918, 1.378, 17.591], [-5.288, 0.486, 18.013], [-2.596, 2.367, 18.028], [-7.938, 4.244, 18.018], [-7.084, 5.874, 18.878], [-4.422, 2.117, 18.874], [-1.743, 3.997, 18.86], [-3.559, 3.736, 19.735], [-0.879, 5.624, 19.739], [-6.251, 1.846, 19.734], [-6.245, 4.677, 20.12], [-3.554, 0.908, 20.124], [-0.884, 2.783, 20.118], [-4.398, 4.946, 20.96], [-1.729, 1.157, 20.994], [-7.121, 3.049, 20.991], [-5.297, 3.347, 21.81], [-2.593, 5.184, 21.865], [-7.95, 1.421, 21.876], [-5.284, 0.468, 22.189], [-2.572, 2.387, 22.232], [-7.964, 4.254, 22.266], [-7.093, 5.858, 23.128], [-4.435, 2.11, 22.914], [-1.704, 3.994, 23.148], [-3.636, 3.577, 24.17], [-0.819, 5.626, 24.033], [-6.219, 1.857, 24.022], [-6.238, 4.748, 24.446], [-3.406, 0.75, 24.21], [-0.862, 2.841, 24.471], [-4.411, 5.045, 25.304], [-1.642, 1.143, 25.296], [-7.138, 3.157, 25.316]]}}], "notes_on_the_results": {"notes": ["in its cell the two crystals have mixed, so the interface isn't abrupt: the barrier there is that of the mixed layer found, and not of the contact's own crystal and face, and the interface energy includes the heat of that reaction, as far as this thin cell and short search let it go", "the search could add or remove atoms at the chemical potentials given, as if from a reservoir, and the interface energy includes what that gained; had the two crystals been their only source, with pure elements left over or the alloy's proportions shifted, the same cells would give −2.50 J/m², or less if those elements reacted in turn"]}, "run_times": ["structure search with the learned potential PET-MAD (123 atoms): 728 s on 16 vCPUs (AMD EPYC).", "r²SCAN relaxation in our DFT code (123 atoms): 98 s on 16 vCPUs (Intel Xeon).", "r²SCAN single point in our DFT code (123 atoms): 652 s on 16 vCPUs (AMD EPYC)."]}